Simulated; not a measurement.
{"material": "HfO2 with Mg on 3.12% of the cation sites and compensating vacancies on 1.56% of the O sites, as a (111) film at 0% biaxial strain", "series": ["Fluorite oxides with 1 Mg on cation sites and 1 anion vacancy, in a cell of 32 formula units, as a (111) film at 0% strain: the host changes", "HfO2 with 1 X on cation sites and 1 anion vacancy, in a cell of 32 formula units, as a (111) film at 0% strain: the element X changes", "HfO2 with n Mg on cation sites and n anion vacancies, in a cell of 32 formula units, as a (111) film at 0% strain: the number n changes", "HfO2 with 1 Mg on cation sites and 1 anion vacancy, in a cell of 32 formula units, as a (111) film: the strain changes"], "method": "Plane-wave PAW DFT in our DFT code, with static nuclei, in a neutral periodic cell of 32 formula units, Hf31MgO63. Structures were searched with the learned potential PET-MAD, which also proposed the steps, and relaxed on r²SCAN+rVV10's forces at the k-point (¼, ¼, ¼). Values in r²SCAN, PBEsol and LDA are each relaxed again in that functional, on its own lattice, and HSE06's are single points on the r²SCAN+rVV10 structures. Energies, gaps and charges are taken on four k-points that include Γ, after a search for lower electronic states, which also tries spin in the main method, and in the others if the gap is narrow. A gap is between the last filled and the first empty level there, a defect's included. The smooth cutoff is centred at 570 eV, or 510 eV in HSE06. The film is a bulk cell with no surfaces, whose plane is held at this strain from the same composition's stress-free polar phase (positive is tensile). It can stretch and shear out of that plane. The polar phase's long axis is a, its polar and spacer layers alternate along b, and its polar axis is c. Space groups are those of the pure oxides. The starting state was tested for a plateau by relaxing its atoms further, towards 0.001 eV/Å, and then its cell if they moved, and any fall of over 0.5 meV per formula unit was kept. The reversed states and any minimum on a route weren't tested so. The cations are in one fixed quasi-random arrangement. Coordinations are Hoppe's effective ones, with their weighted bond lengths. The dopants' and vacancies' sites aren't searched again in the reversed state, so it can differ in energy. Uniform reversal is a climbing elastic band on which the rows of anions along c are held in step, as is the ions' net shift along a and b. The atoms are otherwise free. A barrier is its top over the starting state. That top wasn't tested for a second unstable direction, so a lower way may lie beside it. The polarisation is half the charge that a reversal moves along c, by Berry phases. Those phases, and the images' and the reversed state's energies, are at (¼, ¼, ¼). The steepest slope is the field along c at which the band's own path would run downhill throughout. Nothing is relaxed in a field, so it only estimates the intrinsic coercive field. Real films switch by nuclei and moving walls, at lower fields. The free path holds no atoms, and its barrier depends on the cell's size. It was searched with PET-MAD, on which its way between the saddles rests. The other methods have only the saddle that is highest in the main one.", "known_errors": ["The checks against measurements give mean differences, for r²SCAN+rVV10 unless another method is named. Our marks were set beforehand. A value's is in brackets, and changes between compositions or stresses have to be within 50% of their size, with 80% going the right way.", "The polarisation by the tetragonal route, against spontaneous ones inferred from Y-doped HfO2 films: 12% off on 3 values (mark 20%). This met our marks.", "That polarisation, against √3 times the remanent one of (111) HfO2 films with Ce, Y or Zr: 2.1 times as large on 5 values (mark 20%); the changes are 46% off; 2 of 2 go the right way. This missed our marks. A remanent value counts only the part of a film that is polar and switches.", "The steepest slope of a uniform reversal's energy against its polarisation, on the route where it's least, against the coercive fields along c of (111) HfO2 films with Ce, Y or Zr: 7.7 times as large on 5 values (mark 50%). This missed our marks. Films switch by nuclei and moving walls.", "Barriers have no measured values. Other dopants weren't checked, nor the effects of vacancies or strain.", "VASP's r²SCAN+rVV10 differs by 4% on 22 barriers (of 74 meV per formula unit on average).", "In undoped crystals, on 24 barriers (of 106 meV per formula unit on average), the differences from the RPA are 5% for r²SCAN+rVV10, 7% for r²SCAN, 5% for PBEsol, 9% for LDA and 12% for HSE06.", "The free path is searched twice, the second time harder, and the lower sound one is kept. ", "Our DFT code warns that the Berry phases' mesh is coarse, but 2×2×4 k-points changed 15 polarisations by 0.3% at most.", "Another quasi-random arrangement of the dopants changed 48 uniform barriers by 11% on average, and 37 meV per formula unit at most."], "starting_state": {"r²SCAN+rVV10": {"a_b_c_A": [5.225, 5.021, 5.052], "volume_per_cation_site_A3": 33.14, "by_element": {"Mg": {"coordination": 5.6, "bond_A": 2.105, "bader_charge_e": 1.77}, "Hf": {"coordination": 6.7, "bond_A": 2.128, "bader_charge_e": 2.73}, "O": {"coordination": 3.4, "bond_A": 2.127, "bader_charge_e": -1.37}}, "mean_anion_shifts_from_fluorite_A": {"tetragonal_along_a": 0.342, "polar_along_c": 0.274, "antipolar_along_c": 0.276}, "mean_stress_in_the_plane_GPa": 0.4}, "gap_eV": {"r²SCAN+rVV10": 4.19, "HSE06": 5.37}}, "uniform_reversal": {"by the tetragonal structure": {"motion": "The threefold oxygens go back through their fluorite sites, and the same layers end polar.", "barrier_meV_per_formula_unit": {"r²SCAN+rVV10": 67.7, "r²SCAN": 66.1, "PBEsol": 62.5, "LDA": 62.7, "HSE06": 62.8}, "polarisation_uC_per_cm2": {"r²SCAN+rVV10": 50.1, "r²SCAN": 48.2, "PBEsol": 50.4, "LDA": 52.6}, "steepest_slope_as_a_field_there_and_back_MV_per_cm": {"r²SCAN+rVV10": [17.3, 15.5], "r²SCAN": [17.4, 14.8], "PBEsol": [16.3, 15.5], "LDA": [16.4, 15.1]}, "reversed_state's_energy_meV_per_formula_unit": {"r²SCAN+rVV10": 9.6, "r²SCAN": 9.6, "PBEsol": 8.7, "LDA": 9.1}, "r²SCAN+rVV10": {"tetragonal_minimum": "a distorted one, in which only 48% of the Hf and Zr that could have eight bonds keep them", "polarisation_normal_to_the_film_uC_per_cm2": 29.2, "anions'_mean_travel_against_the_cations_A": 0.541, "effective_charge_of_an_anion_over_that_travel_e": -1.95, "images": {"charge_switched_uC_per_cm2": [0.0, 6.2, 12.9, 20.9, 30.8, 39.2, 47.4, 56.7, 67.7, 77.7, 86.6, 93.7, 100.1], "energy_meV_per_formula_unit": [0.0, 10.3, 33.6, 56.1, 64.1, 61.7, 59.2, 64.2, 67.6, 62.4, 42.2, 19.8, 9.6], "largest_force_left_eV_per_A": 0.04}}, "top": {"r²SCAN+rVV10": {"a_b_c_A": [5.178, 5.047, 5.065], "angles_deg": [89.5, 90.4, 90.2], "volume_per_cation_site_A3": 33.09, "by_element": {"Mg": {"coordination": 5.4, "bond_A": 2.085, "bader_charge_e": 1.77}, "Hf": {"coordination": 6.4, "bond_A": 2.122, "bader_charge_e": 2.73}, "O": {"coordination": 3.3, "bond_A": 2.123, "bader_charge_e": -1.37}}, "mean_anion_shifts_from_fluorite_A": {"tetragonal_along_a": 0.285, "polar_along_c": -0.087, "antipolar_along_c": -0.098}, "mean_stress_in_the_plane_GPa": -1.1}, "gap_eV": {"r²SCAN+rVV10": 4.72, "HSE06": 5.88}}}, "with the layers changing roles": {"motion": "The spacer layers turn polar as the polar ones turn into spacers. Halfway is the Pbcn structure, or the tetragonal one where the antipolar shift vanishes.", "barrier_meV_per_formula_unit": {"r²SCAN+rVV10": 87.9, "r²SCAN": 65.3, "PBEsol": 80.7, "HSE06": 56.6}, "HSE06_along_the_band": {"about": "The r²SCAN+rVV10 top is image 7, where the start is 0. HSE06 was run on each inner image whose r²SCAN+rVV10 energy over the start is positive and exceeds 80% of HSE06's at that top, and its highest counts as its top. Its own path wasn't relaxed.", "energy_by_image_meV_per_formula_unit": {"2": 29.9, "3": 48.3, "4": 54.9, "5": 55.1, "6": 54.8, "7": 55.4, "8": 56.6, "9": 54.2, "10": 41.1}}, "another_way": "In r²SCAN+rVV10 this band keeps an antipolar shift halfway, as the Pbcn structure does. A second band to the same state, begun by the tetragonal structure, has a barrier of 77.0 meV per formula unit. So this route's other values aren't for the lowest way to that state.", "polarisation_uC_per_cm2": {"r²SCAN+rVV10": 50.9, "r²SCAN": 49.0, "PBEsol": 51.3, "LDA": 53.7}, "steepest_slope_as_a_field_there_and_back_MV_per_cm": {"r²SCAN+rVV10": [15.7, 13.0], "r²SCAN": [13.3, 9.8], "PBEsol": [15.0, 11.8]}, "reversed_state's_energy_meV_per_formula_unit": {"r²SCAN+rVV10": 17.8, "r²SCAN": 17.7, "PBEsol": 18.6, "LDA": 20.6}, "no_field": "In LDA the band takes another way, or is too irregular for one.", "antipolar_shift_near_halfway_A": {"r²SCAN+rVV10": 0.26, "r²SCAN": 0.29, "PBEsol": 0.26, "LDA": 0.01}, "r²SCAN+rVV10": {"polarisation_normal_to_the_film_uC_per_cm2": 29.7, "anions'_mean_travel_against_the_cations_A": 0.55, "effective_charge_of_an_anion_over_that_travel_e": -1.95, "images": {"charge_switched_uC_per_cm2": [0.0, 8.8, 18.6, 28.0, 36.3, 43.4, 51.0, 58.6, 65.7, 73.8, 83.4, 93.1, 101.9], "energy_meV_per_formula_unit": [0.0, 13.9, 44.5, 70.4, 83.1, 87.1, 88.1, 88.2, 86.7, 77.4, 55.5, 30.3, 17.8], "largest_force_left_eV_per_A": 0.06}}, "top": {"r²SCAN+rVV10": {"a_b_c_A": [5.429, 4.986, 5.136], "angles_deg": [89.4, 86.9, 88.0], "volume_per_cation_site_A3": 34.68, "by_element": {"Mg": {"coordination": 5.0, "bond_A": 2.045, "bader_charge_e": 1.76}, "Hf": {"coordination": 5.9, "bond_A": 2.091, "bader_charge_e": 2.73}, "O": {"coordination": 3.0, "bond_A": 2.092, "bader_charge_e": -1.37}}, "mean_anion_shifts_from_fluorite_A": {"tetragonal_along_a": 0.428, "polar_along_c": -0.043, "antipolar_along_c": 0.262}, "mean_stress_in_the_plane_GPa": -0.5}, "gap_eV": {"r²SCAN+rVV10": 4.46, "HSE06": 5.66}}}, "across the cation planes": {"motion": "The threefold oxygens go on through a plane of cations, by the Pbcm structure. That moves charge the opposite way to the other two routes.", "barrier_meV_per_formula_unit": {"r²SCAN+rVV10": 162.1, "r²SCAN": 173.0, "PBEsol": 162.6, "LDA": 161.2, "HSE06": 187.0}, "polarisation_uC_per_cm2": {"r²SCAN+rVV10": 66.9, "r²SCAN": 68.0, "PBEsol": 66.6, "LDA": 66.3}, "steepest_slope_as_a_field_there_and_back_MV_per_cm": {"r²SCAN+rVV10": [18.1, 17.3], "r²SCAN": [18.7, 18.0], "PBEsol": [18.4, 17.6], "LDA": [19.5, 18.2]}, "reversed_state's_energy_meV_per_formula_unit": {"r²SCAN+rVV10": 0.0, "r²SCAN": 0.0, "PBEsol": 0.0, "LDA": -0.1}, "r²SCAN+rVV10": {"polarisation_normal_to_the_film_uC_per_cm2": 39.0, "anions'_mean_travel_against_the_cations_A": 0.696, "effective_charge_of_an_anion_over_that_travel_e": -2.02, "images": {"charge_switched_uC_per_cm2": [0.0, 7.3, 17.6, 31.3, 47.7, 65.8, 85.0, 102.4, 116.3, 126.4, 133.7], "energy_meV_per_formula_unit": [0.0, 9.7, 41.7, 92.5, 141.2, 161.7, 139.7, 89.5, 40.1, 9.2, 0.0], "largest_force_left_eV_per_A": 0.04}}, "top": {"r²SCAN+rVV10": {"a_b_c_A": [5.256, 4.979, 4.984], "angles_deg": [91.2, 90.4, 90.0], "volume_per_cation_site_A3": 32.59, "by_element": {"Mg": {"coordination": 5.0, "bond_A": 2.031, "bader_charge_e": 1.76}, "Hf": {"coordination": 6.1, "bond_A": 2.112, "bader_charge_e": 2.72}, "O": {"coordination": 3.1, "bond_A": 2.099, "bader_charge_e": -1.36}}, "mean_anion_shifts_from_fluorite_A": {"tetragonal_along_a": 0.348, "polar_along_c": 0.608, "antipolar_along_c": 0.608}, "mean_stress_in_the_plane_GPa": 1.4}, "gap_eV": {"r²SCAN+rVV10": 3.99, "HSE06": 5.09}}}}, "easiest_uniform_route": {"r²SCAN+rVV10": "by the tetragonal structure", "r²SCAN": "with the layers changing roles or by the tetragonal structure (within 2 meV)", "PBEsol": "by the tetragonal structure", "HSE06": "with the layers changing roles", "note": "r²SCAN+rVV10 counts the second band with the layers changing roles. The other methods have only the first bands."}, "lowest_free_path_found": {"search": "PET-MAD relaxed 14 paths, towards 3 reversed states. The one that was kept, by its r²SCAN+rVV10 top, began as the route across the cation planes, taken by single rows of oxygen. It has 9 high summits in PET-MAD, of which r²SCAN+rVV10 refined 2. No path began from the second, lower band with the layers changing roles, which might have led to a lower one.", "barrier_meV_per_formula_unit": {"r²SCAN+rVV10": 46.3, "r²SCAN": 40.0, "PBEsol": 38.0, "LDA": 45.7, "HSE06": 36.1}, "PET-MAD": {"deepest_well_on_the_way_under_both_polar_states_meV_per_formula_unit": 17}, "r²SCAN+rVV10": {"barrier_eV_per_cell": 1.48, "barrier_over_the_lowest_uniform_one": 0.68, "rows_of_oxygen_at_the_top": {"under a fifth of the way": 4, "on their way": 4, "over four fifths of the way": 0}}, "top": {"r²SCAN+rVV10": {"a_b_c_A": [5.173, 5.064, 5.164], "angles_deg": [88.2, 89.4, 90.0], "volume_per_cation_site_A3": 33.8, "by_element": {"Mg": {"coordination": 5.8, "bond_A": 2.114, "bader_charge_e": 1.77}, "Hf": {"coordination": 6.6, "bond_A": 2.126, "bader_charge_e": 2.72}, "O": {"coordination": 3.4, "bond_A": 2.124, "bader_charge_e": -1.37}}, "mean_anion_shifts_from_fluorite_A": {"tetragonal_along_a": 0.289, "polar_along_c": 0.498, "antipolar_along_c": 0.499}, "mean_stress_in_the_plane_GPa": 2.6}, "gap_eV": {"r²SCAN+rVV10": 4.46, "HSE06": 5.61}}}, "changes": {"from": "HfO2 with Mg on 3.12% of the cation sites and compensating vacancies on 1.56% of the O sites, stress-free", "the barrier to uniform reversal by the tetragonal structure, in meV per formula unit": {"r²SCAN+rVV10": 0.8, "r²SCAN": -3.0, "PBEsol": 0.2, "LDA": 2.8, "HSE06": 0.7, "methods_agree_on_the_sign": "no"}, "the barrier to uniform reversal with the layers changing roles, in meV per formula unit": {"r²SCAN+rVV10": -12.3, "r²SCAN": -8.5, "PBEsol": -16.5, "HSE06": -4.7, "methods_agree_on_the_sign": "yes among these, but there is no value in LDA"}, "the barrier to uniform reversal across the cation planes, in meV per formula unit": {"r²SCAN+rVV10": 1.9, "r²SCAN": 1.3, "PBEsol": 0.9, "LDA": 2.2, "HSE06": -0.5, "methods_agree_on_the_sign": "too close to tell"}, "the barrier on the lowest free path found, in meV per formula unit": {"r²SCAN+rVV10": -8.3, "r²SCAN": -18.8, "PBEsol": -15.4, "LDA": -7.4, "methods_agree_on_the_sign": "yes"}, "the polarisation that reverses by the tetragonal structure, in μC/cm²": {"r²SCAN+rVV10": 0.0, "r²SCAN": -0.2, "PBEsol": -0.1, "LDA": -0.2, "methods_agree_on_the_sign": "too close to tell"}, "the polarisation that reverses across the cation planes, in μC/cm²": {"r²SCAN+rVV10": 0.2, "r²SCAN": 0.0, "PBEsol": 0.1, "LDA": 0.0, "methods_agree_on_the_sign": "too close to tell"}}, "r²SCAN+rVV10_structure_at_the_top_by_the_tetragonal_structure": {"cell_A": [[10.357, 0.063, 0.02], [-0.089, 10.093, 0.02], [-0.089, 0.063, 10.129]], "fractional_positions": {"Mg": "0.9977 0.0178 0.0383", "Hf": "0.9855 0.0007 0.5293; 0.0119 0.2403 0.2695; 0.0101 0.2362 0.7811; 0.9895 0.5093 0.0228; 0.9884 0.4928 0.5121; 0.0121 0.7593 0.2575; 0.0202 0.7270 0.7564; 0.2556 0.0024 0.2724; 0.2603 0.0090 0.7849; 0.2426 0.2471 0.0225; 0.2328 0.2436 0.5293; 0.2461 0.5067 0.2721; 0.2660 0.5070 0.7778; 0.2464 0.7582 0.0219; 0.2490 0.7560 0.5244; 0.4986 0.0064 0.0305; 0.4888 0.0143 0.5279; 0.4981 0.2528 0.2759; 0.5102 0.2568 0.7787; 0.4898 0.5079 0.0359; 0.4836 0.5024 0.5191; 0.5016 0.7523 0.2834; 0.5171 0.7477 0.7823; 0.7569 0.9928 0.2642; 0.7395 0.0116 0.7617; 0.7519 0.2352 0.0221; 0.7489 0.2474 0.5096; 0.7529 0.4899 0.2679; 0.7553 0.4990 0.7679; 0.7424 0.7396 0.0357; 0.7517 0.7466 0.5212", "O": "0.1509 0.1301 0.1591; 0.0998 0.1099 0.4026; 0.1383 0.1048 0.6531; 0.1130 0.1114 0.9070; 0.0878 0.3650 0.1199; 0.1542 0.3596 0.3751; 0.0735 0.3422 0.6152; 0.1727 0.3473 0.8578; 0.1419 0.6242 0.1347; 0.0905 0.6093 0.3802; 0.1506 0.6112 0.6400; 0.1141 0.6009 0.8875; 0.1046 0.8740 0.1222; 0.1644 0.8531 0.3663; 0.0865 0.8465 0.6071; 0.1534 0.8530 0.8623; 0.3972 0.1356 0.1455; 0.3483 0.1364 0.3962; 0.3901 0.1451 0.6485; 0.3635 0.1390 0.8996; 0.3368 0.3925 0.1264; 0.4008 0.3940 0.3721; 0.3290 0.3957 0.6201; 0.4171 0.3981 0.8810; 0.3914 0.6395 0.1492; 0.3447 0.6338 0.3937; 0.4036 0.6429 0.6466; 0.3624 0.6409 0.8972; 0.3521 0.8888 0.1353; 0.4069 0.8892 0.3909; 0.3352 0.8994 0.6313; 0.4119 0.8902 0.8870; 0.6456 0.1159 0.1439; 0.5991 0.1279 0.3953; 0.6389 0.1431 0.6438; 0.6062 0.1156 0.8936; 0.5941 0.3668 0.1381; 0.6431 0.3779 0.3946; 0.5852 0.4004 0.6545; 0.6703 0.3549 0.8816; 0.6372 0.6204 0.1665; 0.5922 0.6401 0.4230; 0.6613 0.6507 0.6715; 0.6117 0.6163 0.9135; 0.6017 0.8680 0.1444; 0.6582 0.8760 0.3955; 0.5904 0.8950 0.6542; 0.6784 0.8657 0.8921; 0.8910 0.1351 0.1529; 0.8495 0.1137 0.4011; 0.8869 0.1303 0.6478; 0.8599 0.1132 0.8966; 0.8387 0.3897 0.1191; 0.8962 0.3660 0.3769; 0.8291 0.3881 0.6219; 0.9178 0.3908 0.8720; 0.8897 0.6274 0.1538; 0.8374 0.6103 0.4056; 0.9022 0.6180 0.6436; 0.8682 0.6546 0.8971; 0.8550 0.8803 0.1257; 0.9058 0.8697 0.3867; 0.8508 0.8768 0.6574"}}, "notes_on_the_results": {"doubts": ["In LDA the band with the layers changing roles settled on another way than in r²SCAN+rVV10, so its top (72.6 meV per formula unit) isn't counted as this route's barrier."]}, "run_times": ["tighter r²SCAN+rVV10 relaxations of the phases in our DFT code, 6 runs (95 atoms): 55 to 103 s each on 8 vCPUs (AMD EPYC, Intel Xeon).", "one route's r²SCAN+rVV10 relaxations and elastic bands in our DFT code, with starts and steps from PET-MAD, 5 runs (95 atoms): 684 to 2,716 s each on 8 vCPUs (AMD EPYC, Intel Xeon).", "a search for paths with PET-MAD, and its r²SCAN+rVV10 saddles in our DFT code, 2 runs (95 atoms): 1,457 to 1,913 s each on 16 vCPUs (AMD EPYC, Intel Xeon).", "r²SCAN+rVV10 single points in our DFT code, with a search for lower electronic states and Bader charges (95 atoms): 2,213 s on 8 vCPUs (AMD EPYC).", "the phases, bands and saddle relaxed again in r²SCAN, in our DFT code, with steps from PET-MAD (95 atoms): 3,270 s on 8 vCPUs (Intel Xeon).", "tighter r²SCAN relaxations of the phases in our DFT code (95 atoms): 653 s on 8 vCPUs (Intel Xeon).", "r²SCAN single points in our DFT code, with a search for lower electronic states (95 atoms): 1,726 s on 8 vCPUs (Intel Xeon).", "the phases, bands and saddle relaxed again in PBEsol, in our DFT code, with steps from PET-MAD (95 atoms): 1,616 s on 8 vCPUs (AMD EPYC).", "tighter PBEsol relaxations of the phases in our DFT code (95 atoms): 397 s on 8 vCPUs (Intel Xeon).", "PBEsol single points in our DFT code, with a search for lower electronic states (95 atoms): 366 s on 8 vCPUs (Intel Xeon).", "the phases, bands and saddle relaxed again in LDA, in our DFT code, with steps from PET-MAD (95 atoms): 2,711 s on 8 vCPUs (Intel Xeon).", "tighter LDA relaxations of the phases in our DFT code (95 atoms): 262 s on 8 vCPUs (AMD EPYC).", "LDA single points in our DFT code, with a search for lower electronic states (95 atoms): 864 s on 8 vCPUs (Intel Xeon).", "HSE06 single points in our DFT code, with a search for lower electronic states (95 atoms): 5,588 s on 16 vCPUs (AMD EPYC).", "r²SCAN+rVV10 single points in our DFT code, with a search for lower electronic states and Berry phases (95 atoms): 2,619 s on 8 vCPUs (Intel Xeon).", "r²SCAN single points in our DFT code, with a search for lower electronic states and Berry phases (95 atoms): 6,907 s on 8 vCPUs (Intel Xeon).", "PBEsol single points in our DFT code, with a search for lower electronic states and Berry phases (95 atoms): 1,487 s on 8 vCPUs (Intel Xeon).", "LDA single points in our DFT code, with a search for lower electronic states and Berry phases (95 atoms): 714 s on 8 vCPUs (AMD EPYC).", "r²SCAN+rVV10 single points in our DFT code, with a search for lower electronic states (95 atoms): 479 s on 8 vCPUs (Intel Xeon).", "HSE06 single points in our DFT code, with a search for lower electronic states (95 atoms): 91 s on one H100."]}